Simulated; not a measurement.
{"formula": "Bi2PdAuO6", "space_group": "P2_1/c", "property": "electric field gradients and quadrupole couplings", "method": {"name": "r²SCAN", "program": "dft", "known_error": "These runs use the DFT code's usual PAW data, as the ground state did."}, "notes": ["Spin–orbit coupling is left out, which can move the gradients at and beside Bi and Au. In our tests it moved some heavy elements' by next to nothing, and Bi's in Bi₂Se₃ by over half.", "The gradients are those of the magnetic state, whose order, uneven filling of the orbitals or slight distortion can give a site a gradient or an asymmetry that the structure's symmetry forbids. Where it makes a site's atoms differ, the largest is given. An NQR line leaves out the hyperfine field of that order, which would split it.", "The remaining notes are on the crystal's structure and ground state.", "r²SCAN can choose the wrong magnetic order, or give one to a crystal that really has none."], "caution": "Some of these results are doubtful; see the notes after them.", "structure": {"cell": {"a": 5.528, "b": 5.502, "c": 10.871, "beta": 119.91}, "sites": [["Bi", "4e", 0.2894, 0.0419, 0.7886], ["Pd", "2a", 0, 0, 0], ["Au", "2d", 0.5, 0, 0.5], ["O", "4e", 0.0866, 0.1044, 0.1946], ["O", "4e", 0.3273, 0.7065, 0.0924], ["O", "4e", 0.3228, 0.1798, -0.0035]], "relaxed_in": "r²SCAN", "starting_structure": "a calculated one from the Alexandria database"}, "values": {"sites": {"Bi": {"Vzz_1e21_V_per_m2": -18.9, "asymmetry": 0.7, "Vzz_axis": "at 49° to its shortest bond (to O)", "isotope": "209Bi", "quadrupole_coupling_size_MHz": 193, "highest_NQR_line_MHz": 30.9}, "Pd": {"Vzz_1e21_V_per_m2": null}, "Au": {"Vzz_1e21_V_per_m2": -12.2, "asymmetry": 0.86, "isotope": "197Au", "quadrupole_coupling_size_MHz": 161, "highest_NQR_line_MHz": 89.9}, "O1": {"Vzz_1e21_V_per_m2": -9.01, "asymmetry": 0.83, "isotope": "17O", "quadrupole_coupling_size_MHz": 5.58, "highest_NQR_line_MHz": 1.52}, "O2": {"Vzz_1e21_V_per_m2": 10.7, "asymmetry": 0.36, "isotope": "17O", "quadrupole_coupling_size_MHz": 6.6, "highest_NQR_line_MHz": 1.93}, "O3": {"Vzz_1e21_V_per_m2": 11.6, "asymmetry": 0.31, "isotope": "17O", "quadrupole_coupling_size_MHz": 7.16, "highest_NQR_line_MHz": 2.11}}}, "ground_state": {"method": "r²SCAN", "program": "dft", "energy_above_hull_meV_per_atom": 114, "magnetic_order": "antiferromagnetic"}, "notes_on_the_results": {"notes": ["The gradients are for atoms at rest. Vzz is the tensor's principal value of largest size. A coupling is the size of eQVzz/h, for the isotope's tabulated quadrupole moment Q (Stone, IAEA, INDC(NDS)-0833, 2021, and for Bi arXiv:2503.19488). A site's number counts its element's sites in the structure's order.", "In 10²¹ V/m², Vzz comes out as +5.62 (asymmetry 0.80) at Pd. That isn't given as a value, since it's what is left of large parts that cancel, on which our codes have disagreed.", "By Löwdin's projections in the DFT code, Bi's p orbital along the axis of Vzz holds 0.60 electrons, and the two across it 0.53 each on average. These counts move charge from anions to cations, so they compare only between sites with like neighbours, and to about 0.03 electron. In our tests an imbalance of under 0.2 electron followed the gradient poorly.", "The gradient at Au is less sure than the known error says. Those of linear gold(I) were 11 to 38% too small, and those of square-planar gold(III) up to 1.9 mm/s off, most of all where the measured one is near zero.", "Where the asymmetry is near 1, Vzz's sign and axis say little.", "The remaining notes are on the crystal's structure and ground state.", "The ground state's band edges weren't searched for again with spin–orbit coupling, so its gap with that may be too wide.", "Without a U, the gap in r²SCAN of a compound with moments on an open d shell can be several times too narrow."]}, "run_times": {"this_property": ["r²SCAN single point with electric field gradients (40 atoms, 189 k-points, spin-polarised): 5.5 min on 16 vCPUs (Intel Xeon).", "r²SCAN single point (40 atoms, 189 k-points, spin-polarised): 3.6 min on 16 vCPUs (AMD EPYC).", "Together these used 2.4 vCPU-hours."]}}